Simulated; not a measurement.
{"formula": "La2RuGe2", "space_group": "C2/m", "property": "band gap", "method": {"name": "HSE06, without phonons or spin–orbit coupling", "program": "dft", "known_error": "In our tests HSE06 closed several narrow gaps, of up to 0.3 eV, and an optical one of 0.75 eV. A zero can also be false where the real crystal has a lower symmetry."}, "notes": ["The remaining notes are on the crystal's structure and ground state.", "r²SCAN can give a metal moments that are too large, or that the real one lacks, and can choose the wrong order."], "caution": "The crystal's structure or ground state is in some doubt; see the notes after the results.", "structure": {"cell": {"a": 11.57, "b": 4.388, "c": 10.857, "beta": 120.26}, "sites": [["La", "4i", 0.0012, 0, 0.1706], ["La", "4i", 0.1836, 0, 0.6005], ["Ru", "4i", 0.2791, 0, 0.1196], ["Ge", "4i", 0.3314, 0, 0.9249], ["Ge", "4i", 0.5042, 0, 0.6333]], "relaxed_in": "r²SCAN", "starting_structure": "a calculated one, made by putting other elements into a structure from the Materials Project or the Crystallography Open Database and relaxing it with the learned potential PET-OMat"}, "values": {"band_gap_eV": 0.0}, "ground_state": {"method": "r²SCAN", "program": "dft", "energy_above_hull_meV_per_atom": 61, "band_gap_eV": 0.0, "magnetic_order": "ferromagnetic", "kind_of_order_is_decided_in_this_method": false}, "notes_on_the_results": {"notes": ["Neither spin has a gap at the Fermi level in HSE06.", "The remaining notes are on the crystal's structure and ground state.", "The magnetic order is undecided, since a rougher run with opposed spins, which are slight within the atomic spheres, ended near or below parallel spins and wasn't followed up."]}, "run_times": {"this_property": ["HSE06 single point with band energies (10 atoms, 81 k-points, bands at 14 k-points, spin-polarised): 2.0 min on 16 vCPUs (AMD EPYC)."]}}